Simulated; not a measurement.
{"formula": "Tl2HgNpCl6", "space_group": "R3", "property": "effective masses", "method": {"name": "r²SCAN+rVV10 without spin–orbit coupling or phonons, as the bare bands' conductivity masses, averaged over each edge's carriers at 300 K", "program": "The DFT code and BoltzTraP2 26.3.1"}, "notes": ["A carrier's mass is the harmonic mean over directions.", "The distance to the next band is the least at one k-point, among the states within 0.1 eV of the edge.", "A density-of-states mass is that of one band with both spins which would hold as many carriers.", "The moments are held in their order, which a real crystal may have lost at 300 K. Another order, even of nearly the same energy, can halve or double a heavy mass.", "Values are capped at 50 mₑ. A heavier mass is only rough, and the interpolation's noise can make it far too light.", "In reality an actinide's 5f bands are much changed by spin–orbit coupling and by correlation, which are left out, so the figures for any edge that is made of them are only a rough guide.", "Coordinates of k are in the reciprocal axes of the conventional cell.", "The remaining notes are on the crystal's structure and ground state.", "A partly filled 5f shell has several states in r²SCAN, and a calculation can end in one that is up to 0.1 eV per atom above the lowest, with another gap and another ranking of the magnetic orders.", "The ground state's moments on neptunium are the spins alone, without the orbital moments that spin–orbit coupling brings. The real moments on neptunium, and their order, may be quite different, or they may vanish.", "r²SCAN puts the filled 5f levels of neptunium too high and the empty ones too low, so the real gap may be much wider than r²SCAN's, as it was by 1.5 to 2 eV in our tests of three dioxides.", "With spin–orbit coupling a gap in r²SCAN+rVV10 is usually too narrow, so it needn't be nearer the real one than the gap without.", "r²SCAN+rVV10 can choose the wrong magnetic order, or give one to a crystal that really has none."], "caution": "Some of these results are doubtful; see the notes after them.", "values": {"electron_mass_mₑ": 42, "electron_masses_by_direction_mₑ": {"in the ab plane": 32, "along c": "over 50"}, "electron_density_of_states_mass_mₑ": 18, "effective_density_of_conduction_states_at_300_K_per_cm3": 2e+21, "conduction_bottom_at": "zone-boundary point k = (0, 0.5, 1)", "distance_to_the_next_conduction_band_of_its_spin_eV": 0.01, "distance_to_the_conduction_bottom_of_the_other_spin_eV": 0.46, "hole_mass_mₑ": 5.0, "hole_masses_by_direction_mₑ": {"in the ab plane": 11, "along c": 2.4}, "hole_density_of_states_mass_mₑ": 3.6, "effective_density_of_valence_states_at_300_K_per_cm3": 1.7e+20, "valence_top_at": "Γ", "distance_to_the_next_valence_band_of_its_spin_eV": 0.08, "distance_to_the_valence_top_of_the_other_spin_eV": 0.29}, "structure": {"cell": {"a": 7.278, "c": 23.024}, "sites": [["Tl", "3a", 0, 0, 0], ["Tl", "3a", 0, 0, 0.4609], ["Hg", "3a", 0, 0, 0.1492], ["Np", "3a", 0, 0, 0.6335], ["Cl", "9b", 0.0901, 0.765, 0.5672], ["Cl", "9b", 0.0983, 0.3398, 0.3656]], "relaxed_in": "r²SCAN+rVV10", "starting_structure": "a calculated one from the Alexandria database"}, "ground_state": {"method": "r²SCAN+rVV10", "program": "dft", "energy_above_hull_meV_per_atom": 104, "magnetic_order": "ferromagnetic", "kind_of_order_is_decided_in_this_method": false}, "notes_on_the_results": {"notes": ["Electrons, whose edge lies at the zone-boundary point k = (0, 0.5, 1): 31.7 mₑ in the ab plane and 120 along c, with a harmonic mean of 42.0. Their density-of-states mass, that of one band with both spins which would hold as many carriers as all their valleys do, is 18.3 mₑ. At the edge's own wavevector, the next band of its spin lies 0.02 eV higher. Among the states within 0.1 eV of the edge, that vertical distance falls to about 0.01 eV. The other spin's edge lies about 0.46 eV higher.", "The remaining notes are on the crystal's structure and ground state.", "The crystal's relaxation moved far from the starting structure.", "The magnetic order is undecided, since the lowest states are too close to rank with confidence. The spins lie 7.3 Å or more apart and hardly couple, so they would be paramagnetic at all but the lowest temperatures.", "The gap depends on the order: in r²SCAN+rVV10 and on the same k-points, another state, with opposed spins and no net moment, has a gap that is 0.09 eV wider."], "on_the_method": {"known_error": "We have no test on magnets or on bands as narrow as its electrons' and holes', whose masses depend strongly on the functional, and whose real carriers often hop as small polarons."}}, "run_times": {"this_property": ["r²SCAN+rVV10 single point with band energies, 4 runs (10 atoms, 128 k-points, spin-polarised): from 51 s (bands at 35 k-points) to 3.8 min (bands at 320 k-points) on 16 vCPUs (Intel Xeon), summing to 11 min.", "BoltzTraP2, band interpolation and Boltzmann transport (10 atoms, 10 bands, 163 irreducible k-points): 5 s on 4 vCPUs (Intel Xeon).", "Together these used 2.9 vCPU-hours."]}}